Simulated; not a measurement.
{"what": "The passage of one Ir atom through graphene with a single C vacancy, at 6% biaxial tension.", "series": ["Metals through graphene with a single C vacancy, at 6% biaxial tension (the metal changes)", "Ir through graphene with a single C vacancy, under biaxial tension (the strain changes)"], "method": "Plane-wave PAW DFT in our DFT code, with a smooth cutoff about 570 eV, Gaussian smearing of 0.05 eV, a dipole correction and a search for lower electronic states at each minimum and top. Structures, and every value that names no other method, are from r²SCAN+rVV10 on a shifted 2×2 k-mesh, at its own lattice constant. The values of HSE06+rVV10, rev-vdW-DF2, RPBE are single points at those structures, and not their own minima or saddles. HSE06's rVV10 has our DFT code's own fitted damping. RPBE has no dispersion. Each value under energies includes the change that r²SCAN+rVV10 gave on a shifted 4×4 k-mesh. The periodic cell is neutral, with one guest, and the sheet free-standing, with no substrate, metal film or field. Energies are static, with no zero-point or thermal terms, and with collinear spin and no spin–orbit coupling.", "search": "The learned potential PET-MAD-S 1.6 proposed the structures: it dropped the atom on up to ten spots of each face (or of one, where they're alike) and put it at 16 random places in the sheet, all within 2.3 Å of the defect's middle, and relaxed 1 way through, of which 1 had its minima relaxed in DFT. The minima and tops given here were then relaxed in r²SCAN+rVV10, with every atom free and the cell fixed, the tops by a climbing elastic band. The atom was also dropped into the widest channel in r²SCAN+rVV10 itself. The path is the lowest over all those hops, which may be joined through copies by symmetry. Hops that looked far lower than the highest weren't climbed. No path was tried on which the atom stays behind in place of one of the sheet's, so a lower route may exist.", "lab_check": "The barriers are unchecked, as we found no measured one for a metal's passage through a known opening. Against related measurements, mostly on supported sheets or bulk crystals, r²SCAN+rVV10 missed two of our marks. Taking a top under the free atom's energy plus 0.3 eV as passable, it gave 4 of 5 reported outcomes (3 of them inferred with DFT's help), but not the only one that was blocked, Au at bilayer silica. For K on graphene it gave a binding 46% (0.46 eV) stronger, and a height just over 7% lower, than those on graphite, against marks of 25% and 7%. It met our marks on 6 bond lengths in graphene's holes (1.2% off on average; 4 are EXAFS fits of N-doped carbon powders) and on adatoms' sites and magnetism (5 of 6 right, but not Co's site).", "known_errors": "The search can miss a lower path or minimum. A second one, with other random starts and twice the effort, moved 5 of 58 random cases' barriers by over 0.1 eV: one down by 0.4 eV (53%), and four up by 8 to 14%. Another learned potential led DFT to a barrier over 0.1 eV lower in 2 of 27 (by 4 to 5%), and to such a deeper minimum in 1 of 28 (by 7% of its binding). Cells about twice as large moved 10 barriers by 0.05 eV on average (1.5% of their mean, but 45% of the smallest), and their binding energies by up to 7%, though the cases that depend most on the k-mesh weren't among them. In 4 cases VASP, on the same structures, differed by up to 0.02 eV in the barrier (at most 8%) and up to 0.13 eV in the binding energy (29% of that one).", "definitions": "A minimum counts if the guest has pulled none of the sheet's atoms from its place and lies within 3.1 Å of the defect's axis, or else only where no other was found. A landing is the lowest such one that an atom dropped from that side relaxed into, which can lie within the sheet, or at which the proposed paths stopped at over 0.5 Å from the middle on that side, if the way from there has the same top. A barrier is the path's top over that landing, so it leaves out the energy to get away again afterwards. The binding energy is the free atom's and the empty sheet's, less that of the deepest minimum that counts, which needn't lie on the path. A height is over the sheet's middle plane, as that lies about the atom. The solid metal is fcc Ir.", "empty_sheet": {"cell": "C71", "unstrained_lattice_constant_A": 2.455, "faces_are_alike": true, "widest_straight_channel_radius_to_the_nuclei_A": 1.75, "buckling_A": 0.0, "cell_moment_muB": {"r²SCAN+rVV10": 2.0, "HSE06+rVV10": 2.0, "rev-vdW-DF2": 2.0, "RPBE": 2.0}, "work_function_of_the_upper_face_eV": 4.76, "about": "This is the lowest form that was found from starts near the plain cut. One whose atoms have hopped to other sites could be lower.", "largest_move_as_the_opening_relaxed_A": 0.28}, "free_atom_moment_muB": {"r²SCAN+rVV10": 3.0, "HSE06+rVV10": 3.0, "rev-vdW-DF2": 3.0, "RPBE": 3.0}, "outcome": "In r²SCAN+rVV10 the opening holds the atom 8.7 eV more tightly than the perfect sheet does, so getting away costs more than passing.", "energies": {"barrier_from_above_eV": {"r²SCAN+rVV10": 1.08, "HSE06+rVV10": 1.2, "rev-vdW-DF2": 1.05, "RPBE": 1.23}, "binding_energy_eV": {"r²SCAN+rVV10": 10.51, "HSE06+rVV10": 10.59, "rev-vdW-DF2": 10.9, "RPBE": 9.78}, "top_over_the_free_atom_eV": {"r²SCAN+rVV10": -9.43, "HSE06+rVV10": -9.38, "rev-vdW-DF2": -9.85, "RPBE": -8.55}, "deepest_minimum_over_the_solid_metal_eV": {"r²SCAN+rVV10": -2.93}, "top_over_the_solid_metal_eV": {"r²SCAN+rVV10": -1.84}, "deepest_minimum_over_an_adatom_on_the_perfect_sheet_eV": {"r²SCAN+rVV10": -8.73, "HSE06+rVV10": -8.82, "rev-vdW-DF2": -8.87, "RPBE": -8.62}, "top_over_an_adatom_on_the_perfect_sheet_eV": {"r²SCAN+rVV10": -7.65, "HSE06+rVV10": -7.62, "rev-vdW-DF2": -7.82, "RPBE": -7.39}}, "agreement": {"barrier_from_above": "The 4 functionals span 0.18 eV (17% of r²SCAN+rVV10's value), and agree on the sign.", "binding_energy": "The 4 functionals span 1.12 eV (11% of r²SCAN+rVV10's value), and agree on the sign.", "top_over_the_free_atom": "The 4 functionals span 1.30 eV (14% of r²SCAN+rVV10's value), and agree on the sign."}, "rates": {"about": "log₁₀ of the passages a second of an atom at the upper landing, by Arrhenius's law with an assumed, and not calculated, attempt frequency of 10¹³ per second. It leaves out getting away on the far side, and the atom's leaving by easier ways.", "at_100_C": {"r²SCAN+rVV10": -1.6, "HSE06+rVV10": -3.2, "rev-vdW-DF2": -1.2, "RPBE": -3.6, "spread_in_decades": 2.4}, "at_400_C": {"r²SCAN+rVV10": 4.9, "HSE06+rVV10": 4.0, "rev-vdW-DF2": 5.1, "RPBE": 3.8, "spread_in_decades": 1.3}}, "landing_from_above": {"height_A": 0.84, "nearest_neighbours_A": {"C": [1.9, 1.9, 1.9]}, "guest_hirshfeld_moment_muB": 0.32, "guest_bader_charge_e": 0.51, "largest_move_of_a_sheet_atom_A": 0.15, "cell_moment_muB": {"r²SCAN+rVV10": 1.0, "HSE06+rVV10": 1.0, "rev-vdW-DF2": 0.99, "RPBE": 1.0}, "work_function_of_the_upper_face_eV": 4.54}, "top_of_the_path": {"height_A": -0.0, "nearest_neighbours_A": {"C": [1.84, 1.84, 1.84]}, "guest_hirshfeld_moment_muB": 0.05, "guest_bader_charge_e": 0.45, "largest_move_of_a_sheet_atom_A": 0.09, "cell_moment_muB": {"r²SCAN+rVV10": 0.0, "HSE06+rVV10": 0.0, "rev-vdW-DF2": 0.0, "RPBE": 0.0}, "about_the_moments": "On the finer k-mesh r²SCAN+rVV10 gives the cell 0.4 μB, so these moments, and the splitting of any levels, come partly from the coarser one.", "work_function_of_the_upper_face_eV": 5.01, "energy_of_bending_the_sheet_alone_eV": 0.36}, "path": {"about": "From above to below, in r²SCAN+rVV10, without the finer mesh. Energies count from the landing from above, and the images' include the smearing's entropy.", "steps": [{"minimum_eV": 0.0, "height_A": 0.84, "nearest_neighbours_A": {"C": [1.9, 1.9, 1.9]}}, {"hop": "climbed", "top_eV": 1.1, "images_height_A": [0.84, 0.6, 0.0, -0.0, -0.84], "images_eV": [0.0, 0.21, 1.1, 1.1, 0.0], "images_cell_moment_muB": [1.0, 1.0, 1.0, 1.0, 1.0]}, {"minimum_eV": 0.0, "height_A": -0.84, "nearest_neighbours_A": {"C": [1.9, 1.9, 1.9]}}], "crosses_this_far_from_the_axis_A": 0.0}, "structures": {"about": "Cartesian positions in Å, from r²SCAN+rVV10, of the guest and of 24 of the sheet's atoms about its way.", "cell": [[15.612, 0.0, 0.0], [-7.806, 13.521, 0.0], [0.0, 0.0, 14.0]], "empty": ["C 1.52 -0.88 0.00", "C -1.30 2.32 0.00", "C 0.02 1.78 0.00", "C -1.31 3.82 0.00", "C 1.34 -2.29 0.00", "C 2.64 -3.04 0.00", "C 2.65 -0.02 0.00", "C 3.95 -0.77 0.00", "C 1.32 2.34 0.00", "C 2.62 1.53 0.00", "C 0.00 4.55 0.00", "C 1.32 3.83 0.00", "C 3.93 -2.27 0.00", "C 3.90 2.26 0.00", "C -3.96 -0.77 0.00", "C -3.94 -2.28 0.00", "C -2.65 -3.06 0.00", "C -2.66 -0.03 0.00", "C -1.53 -0.91 0.00", "C -3.90 2.25 0.00", "C -2.61 1.51 0.00", "C 0.00 -4.51 0.00", "C -1.36 -2.31 0.00", "C -0.01 -3.04 0.00"], "landing_from_above": ["Ir 0.00 0.00 0.90", "C 1.51 -0.87 0.15", "C -1.33 2.35 0.04", "C 0.00 1.74 0.14", "C -1.32 3.82 -0.01", "C 1.37 -2.32 0.04", "C 2.65 -3.06 -0.01", "C 2.70 -0.03 0.04", "C 3.97 -0.77 0.00", "C 1.33 2.35 0.04", "C 2.63 1.52 0.03", "C 0.00 4.55 -0.01", "C 1.32 3.82 -0.01", "C 3.94 -2.28 -0.01", "C 3.91 2.26 0.00", "C -3.97 -0.77 -0.01", "C -3.94 -2.28 -0.01", "C -2.65 -3.06 -0.01", "C -2.70 -0.03 0.04", "C -1.51 -0.87 0.14", "C -3.91 2.26 0.00", "C -2.63 1.52 0.03", "C 0.00 -4.52 0.00", "C -1.37 -2.32 0.04", "C 0.00 -3.04 0.03"], "top_of_the_path": ["Ir 0.00 0.00 -0.01", "C 1.59 -0.92 -0.01", "C -1.34 2.39 0.00", "C 0.00 1.84 0.00", "C -1.33 3.85 0.00", "C 1.40 -2.36 0.00", "C 2.67 -3.08 0.00", "C 2.74 -0.03 0.00", "C 4.00 -0.77 0.00", "C 1.34 2.39 0.00", "C 2.65 1.53 0.00", "C 0.00 4.57 0.00", "C 1.33 3.85 0.00", "C 3.96 -2.29 0.00", "C 3.92 2.26 0.00", "C -4.00 -0.77 0.00", "C -3.96 -2.29 0.00", "C -2.67 -3.08 0.00", "C -2.74 -0.03 0.00", "C -1.59 -0.92 0.00", "C -3.92 2.26 0.00", "C -2.65 1.53 0.00", "C 0.00 -4.52 0.00", "C -1.40 -2.36 0.00", "C 0.00 -3.06 0.00"]}, "run_times": ["relaxation with r²SCAN+rVV10 in our DFT code (2 atoms): 4 s on 8 vCPUs (AMD EPYC).", "starting structures, relaxed by the learned potential PET-MAD-S 1.6 (71 atoms): 57 s on 4 vCPUs (AMD EPYC).", "r²SCAN+rVV10 relaxations in our DFT code, with searches for lower electronic states, 17 runs (71 to 72 atoms): 136 to 431 s each on 16 vCPUs (AMD EPYC).", "a search for resting places and paths, by the learned potential PET-MAD-S 1.6 (72 atoms): 112 s on 8 vCPUs (AMD EPYC).", "r²SCAN+rVV10 climbing elastic band in our DFT code, with a search for lower electronic states at its top (72 atoms): 620 s on 16 vCPUs (AMD EPYC).", "single points in our DFT code, with searches for lower electronic states, by r²SCAN+rVV10, rev-vdW-DF2, RPBE, 4 runs (1 to 72 atoms): 139 to 1,046 s each on 16 vCPUs (AMD EPYC).", "HSE06+rVV10 single point in our DFT code, started from r²SCAN+rVV10's, with searches for lower electronic states, 4 runs (1 to 72 atoms): 32 to 47 s each on one H200.", "single points in our DFT code, with searches for lower electronic states, by r²SCAN+rVV10 (71 atoms): 197 s on 16 vCPUs (AMD EPYC).", "r²SCAN+rVV10 relaxation of the solid metal in our DFT code (1 atoms): 9 s on 8 vCPUs (AMD EPYC)."]}